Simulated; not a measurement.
{"formula": "CaTiO3", "space_group": "Pnma", "property": "point defect", "of": {"defect": "interstitial H"}, "method": {"name": "DD-RSH-CAM supercell at one k-point, with the atoms held where r²SCAN left them after a search in PBEsol, and corrected for its size", "program": "VASP 6.6.1, with our DFT code for the band gap and the permittivities, and pydefect 0.10.1 for the correction", "known_error": "Hydrogen's levels were 0.13 eV from measured ones on average in eight semiconductors, though in wide gaps it came out deep where a shallow state is also seen."}, "notes": ["VASP then ran DD-RSH-CAM on three of the defect's structures and on the perfect cell, with the atoms held. Those are the states that were stable in r²SCAN or might become so, and the hybrid hasn't tested any other charge. The valence-band top is the perfect cell's highest level, moved by r²SCAN's step from its k-point to the true top, and the gap of 4.9 eV is DD-RSH-CAM's by our DFT code. DD-RSH-CAM's share of exact exchange falls from 100% at short range to 18% at long range, which is the inverse of the crystal's electronic permittivity, and is half way between at 0.3 Å. Where a band edge is made of d levels whose shell isn't full, DD-RSH-CAM's gap can be far too wide: by 1 to 3 eV in the monoxides from MnO to NiO (Liu et al., 2020, J. Phys.: Condens. Matter 32, 015502). In our tests it is 0.7 eV too wide in TiO₂, whose shell is empty, and in LiCoO₂, whose cobalt has no moment, it is 6.5 eV where HSE06 gives 4.2.", "Only its likeliest places were calculated, so a lower one may have been missed. Only the nearest neighbours are listed, so longer bonds may be left out.", "A shallow level's depth isn't the hybrid's own, since the model takes its mass and permittivity from the study in r²SCAN.", "The remaining notes are on the crystal's structure and ground state.", "The gap in r²SCAN is typically 20 to 30% too narrow, by our tests."], "caution": "Some of these results are doubtful; see the notes after them.", "structure": {"cell": {"a": 5.451, "b": 7.624, "c": 5.362}, "sites": [["Ca", "4c", 0.042, 0.25, 0.4913], ["Ti", "4a", 0, 0, 0], ["O", "4c", 0.481, 0.25, 0.5768], ["O", "8d", 0.21, 0.5403, 0.7094]], "relaxed_in": "r²SCAN", "starting_structure": "a measured one from the Crystallography Open Database"}, "values": {"host_band_gap_eV": 4.94, "stable_charges": [1, 0], "transition_levels": [{"charges": "+1/0", "above_valence_band_eV": 4.94, "below_conduction_band_eV": 0.0, "kind": "shallow donor"}]}, "ground_state": {"method": "r²SCAN", "program": "our DFT code", "energy_above_hull_meV_per_atom": 0, "magnetic_order": "none"}, "notes_on_the_results": {"notes": ["By its imaginary polar vibration the perfect crystal would distort at 0 K, and these numbers are for the undistorted form.", "Charges from +1 to −1 were calculated, in a supercell of 80 atoms whose images lie 10.7 Å apart. There, at one mean-value k-point, away from Γ, VASP relaxed twelve defect structures with PBEsol, and then, with r²SCAN, the best at each charge that the defect held. A relaxation stops, often at its first step in the second functional, once it is predicted to gain under 4 meV more in the first or 8 meV in the second, and that gain is counted. One that runs out of steps may have up to 50 meV left. The size correction (after Kumagai and Oba) uses a static permittivity taken as over 200. In our DFT code's perturbation theory with r²SCAN a polar vibration is imaginary, at 34i cm⁻¹, so the crystal has no static permittivity of its own, and that vibration is taken as real and very soft.", "As the Fermi level rises through the gap, the defect's charge goes from +1 to 0. (+1/0) is shallow: no deeper state of its electron was found, and a hydrogen-like model with a calculated band mass of 0.87 free-electron masses binds it by under 0.01 eV. No negative state was found to be stable in the gap (though the crossing (+1/−1) lies only 0.12 eV inside the conduction band).", "Counting from the valence-band top, the study from r²SCAN's energies, in HSE06's gap of 3.9 eV, has (+1/0) shallow, under 0.01 eV from the conduction-band bottom by a hydrogen-like model.", "At a charge of +1, it has 1 O at 0.98 Å.", "In DD-RSH-CAM some of the charge is in a band at a charge of 0, so that state is left out.", "These further numbers aren't settled. A state at a charge of 0 isn't counted, since some of the charge is in a band. If it is counted, then by DD-RSH-CAM's own states, at +1, 0 and −1, (+1/0) lies 0.16 eV below the conduction-band bottom. The energy of so spread an electron depends on the cell. At its one k-point, the perfect crystal's lowest empty level lies 0.19 eV above the conduction-band bottom, and the electron gains up to 0.33 eV by exchange with itself."]}, "run_times": {"this_property": ["Our DFT code, r²SCAN DFPT permittivity and Born charges with their ground state (20 atoms, 72 k-points, further k-points of its own for the field's response): 24 s on 16 vCPUs (AMD EPYC).", "Our DFT code, RPA@r²SCAN dielectric matrix at one q-point with its ground state (20 atoms, 2 k-points, 930 empty bands, 150 eV screening cutoff): 15 s on 16 vCPUs (AMD EPYC).", "Our DFT code, DD-RSH-CAM single point (20 atoms, 54 k-points): 69 s on 16 vCPUs (AMD EPYC).", "Our DFT code, DD-RSH-CAM's screened stand-in single point with band energies (20 atoms, 54 k-points, bands at 3 k-points): 89 s on 16 vCPUs (AMD EPYC).", "Our DFT code, r²SCAN single point (20 atoms, 36 k-points): 8 s on 4 vCPUs (AMD EPYC).", "Our DFT code, HSE06 single point with band energies (20 atoms, 54 k-points, bands at 3 k-points): 67 s on 16 vCPUs (AMD EPYC).", "Our DFT code, r²SCAN single point with band energies (20 atoms, 96 k-points, bands at 4 k-points): 17 s on 4 vCPUs (AMD EPYC).", "Our DFT code, r²SCAN DFPT Γ-point phonons, permittivity and Born charges with their ground state (20 atoms, 72 k-points, further k-points of its own for the field's response): 75 s on 16 vCPUs (AMD EPYC).", "Our DFT code, r²SCAN DFPT Γ-point phonons with their ground state (20 atoms, 280 k-points): 2.1 min on 16 vCPUs (AMD EPYC).", "pydefect, finite-size charge corrections, 15 runs: 2 to 3 s each on 4 vCPUs, summing to 36 s.", "Its runs, timed or not, include those on the perfect crystal, and the semilocal search for the defect's structures."]}}